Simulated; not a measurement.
{"formula": "AlBO3", "space_group": "R-3c", "property": "Seebeck coefficient against doping and temperature", "of": {"carriers": "electrons"}, "method": {"name": "Boltzmann equation at a constant relaxation time, on r²SCAN's bands with spin–orbit coupling", "program": "The DFT code and BoltzTraP2 26.3.1"}, "notes": ["BoltzTraP2 interpolated the bands from 194 k-points that symmetry leaves distinct, and misses further points near the edges by about 1 meV.", "Each mass is that of one parabolic band with as many electrons and the same conductivity or Seebeck coefficient.", "The values without an axis are for grains of all orientations side by side.", "While one sign of carrier conducts, the coefficient depends on how the relaxation time changes with energy, and not on its length. The second set of values has scattering in proportion to the density of states, which in doped crystals missed measurements by more, nearly always falling short, and sometimes had the wrong sign.", "The highest power factor is sought among the dopings of 10¹⁷ to 10²¹ per cm³ that give the coefficient the carriers' own sign, and leave the Fermi level within 0.5 eV of the gap.", "Doping only moves the Fermi level in the static crystal's bands, which is crude at 10²¹ per cm³. Phonon drag and polarons are left out, and whether the crystal can be so doped or so heated isn't calculated.", "The remaining notes are on the crystal's structure and ground state.", "The gap in r²SCAN is typically 20 to 30% too narrow, by our tests."], "caution": "Some of these results are doubtful; see the notes after them.", "values": {"net_doping_per_cm3": [1e+18, 1e+19, 1e+20, 1e+21], "seebeck_coefficient_microvolt_per_K": {"300 K": [-552, -355, -170, -47], "600 K": [-643, -445, -252, -91], "900 K": [-697, -499, -304, -130]}, "seebeck_coefficient_with_scattering_by_density_of_states_microvolt_per_K": {"300 K": [-497, -302, -124, -15], "600 K": [-586, -388, -196, -46], "900 K": [-637, -439, -244, -76]}, "seebeck_coefficient_by_axis_microvolt_per_K": {"a": {"300 K": [-552, -355, -170, -51], "600 K": [-646, -448, -255, -96], "900 K": [-702, -504, -308, -133]}, "c": {"300 K": [-551, -354, -169, -35], "600 K": [-636, -438, -244, -79], "900 K": [-688, -490, -294, -120]}}, "conductivity_over_relaxation_time_1e18_per_ohm_m_s": {"300 K": [0.027, 0.27, 2.6, 21], "600 K": [0.024, 0.24, 2.4, 19], "900 K": [0.021, 0.21, 2.1, 18]}, "conductivity_over_relaxation_time_by_axis_1e18_per_ohm_m_s": {"a": {"300 K": [0.028, 0.28, 2.7, 22], "600 K": [0.025, 0.25, 2.5, 21], "900 K": [0.023, 0.23, 2.2, 19]}, "c": {"300 K": [0.026, 0.26, 2.5, 18], "600 K": [0.023, 0.23, 2.2, 16], "900 K": [0.019, 0.19, 1.9, 15]}}, "fermi_level_above_the_conduction_band_bottom_eV": {"300 K": [-0.1, -0.04, 0.03, 0.2], "600 K": [-0.26, -0.14, -0.01, 0.18], "900 K": [-0.44, -0.27, -0.08, 0.16]}, "conductivity_mass_in_electron_masses": {"300 K": [1.0, 1.0, 1.1, 1.4], "600 K": [1.2, 1.2, 1.2, 1.5], "900 K": [1.3, 1.3, 1.3, 1.6]}, "seebeck_mass_in_electron_masses": {"300 K": [1.6, 1.6, 1.6, 1.6], "600 K": [1.6, 1.6, 1.6, 1.6], "900 K": [1.6, 1.6, 1.6, 1.7]}, "highest_power_factor_over_relaxation_time_1e10_W_per_m_K2_s": {"300 K": 7.8, "600 K": 19, "900 K": 31}, "doping_at_that_power_factor_per_cm3": {"300 K": 2e+20, "600 K": 4e+20, "900 K": 7e+20}, "seebeck_coefficient_at_that_power_factor_microvolt_per_K": {"300 K": -138, "600 K": -152, "900 K": -157}, "gap_of_these_bands_eV": 6.84}, "structure": {"cell": {"a": 4.465, "c": 13.753}, "sites": [["Al", "6b", 0, 0, 0], ["B", "6a", 0, 0, 0.25], ["O", "18e", 0.3085, 0, 0.25]], "relaxed_in": "r²SCAN", "starting_structure": "a measured one from the Crystallography Open Database"}, "ground_state": {"method": "r²SCAN", "program": "dft", "energy_above_hull_meV_per_atom": 2, "magnetic_order": "none"}, "notes_on_the_results": {"notes": ["The bands have a gap of 6.84 eV, against a gap of 6.85 eV without spin–orbit coupling.", "Within 0.3 eV of their bottom, the conduction bands have minima at a point near k = (0, 0, 0.69) (2 valleys). Here k is in the reciprocal axes of the conventional cell. Valleys with a barrier of under 15 meV between them count as one."], "on_the_method": {"known_error": "In our only tests with gaps over 1 eV in r²SCAN, on three oxides and TiCoSb, whose gaps reach 2.2 eV, it fell short of all 14 measured coefficients, typically by a third."}}, "run_times": {"this_property": ["r²SCAN+SOC single point with band energies, 2 runs (10 atoms, 100 k-points): 7 s (bands at 72 k-points) and 9 s (bands at 130 k-points) on 16 vCPUs (AMD EPYC).", "r²SCAN+SOC single point with band energies (10 atoms, 100 k-points, bands at 20 k-points): 9 s on 4 vCPUs (AMD EPYC).", "BoltzTraP2, band interpolation and Boltzmann transport (10 atoms, 7 bands, 194 irreducible k-points): 7 s on 4 vCPUs (AMD EPYC).", "BoltzTraP2, band interpolation and search for valleys (10 atoms, 7 bands, 194 irreducible k-points): 3 s on 4 vCPUs (AMD EPYC).", "Together these used 5.5 vCPU-minutes."]}}